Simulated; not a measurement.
{"property": "adsorption energy", "adsorbate": "imidazole", "adsorbate_name": "imidazole", "adsorbate_formula": "C3H4N2", "surface": "α-cristobalite SiO₂(101) with 4.9 single silanols per nm²", "series": ["Adsorption of aromatic rings on α-cristobalite SiO₂(101) with 4.9 single silanols per nm², changing the ring", "Adsorption of imidazole on hydroxylated crystalline oxides, changing the oxide", "Adsorption of imidazole on the metals, nitrides and oxides that meet in selective deposition, changing the surface"], "definition": "The energy of the slab with one adsorbate, less those of the relaxed clean slab and the free adsorbate, so that a negative one means binding. It has no zero-point, thermal or spin–orbit term.", "method": "Plane-wave PAW DFT, with a dipole correction and Gaussian smearing of 0.01 eV, extrapolated to none. r²SCAN+rVV10 relaxed the slabs at a cutoff of 570 eV with the Γ point. rev-vdW-DF2, RPBE-D3, HSE06-D3 and ωB97M-V are self-consistent single points on those structures, at 510 eV (570 for ωB97M-V). D3 is the dftd3 library's, with zero damping for RPBE and Becke–Johnson damping for HSE06. The free adsorbate is in a box, at Γ, relaxed from a conformer that the learned potential OrbMol chose. The DFT code's cutoffs are the middle of a smooth edge, and its single points have its search for lower electronic states. The slab's runs have no spin, and that with the adsorbate was tested for a magnetic state.", "slab": "The slab was cut from the bulk crystal, with two sheets of tetrahedra. Its lowest layers are held at the bulk's places, and their cut bonds are capped with H. Its top was annealed with the learned potential PET-MAD-S 1.6, and r²SCAN+rVV10 then chose among several forms. Its cell has 64 O, 32 Si and 16 H, and one adsorbate on one side, which is 0.61 per nm².", "search": "The learned potential PET-MAD with D3 and another learned potential proposed poses from 240 starts and 48 further moves. DFT took a few steps in 10 trials, and went on to relax 4. The search was for the whole molecule, and didn't look for its reactions, whose products may lie much lower. Starts were put in contact, so a barrier may lie between the gas and a structure here.", "known_errors": "Against 14 measured energies of small molecules on hydroxylated silica, r²SCAN+rVV10 failed our check. It missed them by 0.51 eV on average (95% of their mean), mostly binding too strongly, and changes between like cases by 0.30 eV (326%). The other methods' errors in the energies were 83% in rev-vdW-DF2, 78% in RPBE-D3, 101% in HSE06-D3 and 93% in ωB97M-V. All but one of those cases set a powder against the best site of a small patch of glass, which has deep hollows and strained Si. They leave out additions across a Si–O bond, by a rule made after the first results. On quartz, the one crystal, r²SCAN+rVV10's error was 5%. In 76 adsorptions of molecules on silicon and, less often, its oxide and nitride, mostly weak ones, the mean differences from our values corrected to CCSD(T) were 8% (0.05 eV) for r²SCAN+rVV10, 10% for rev-vdW-DF2, 12% for ωB97M-V, 15% for RPBE-D3 and 17% for HSE06-D3. In 70 random cases, two searches that were at least as thorough as this one differed by over 0.05 eV in five (by up to 1.2 eV, or about 50%), and in a sixth only one of them found a minimum with the molecule whole. So a lower structure is missed in a few per cent or more. In 25 cases, 1.3 to 2 times the area moved the energy by 0.02 eV on average (1%), and 0.19 at most. In 27 cases on nine crystalline faces, a slab half as thick again moved it by 0.01 eV on average (1%) and 0.08 at most, but on rutile TiO₂(110) the thickness moved it by up to 0.3 eV (12%).", "adsorption_energy_eV": {"r²SCAN+rVV10": -1.08, "rev-vdW-DF2": -1.05, "RPBE-D3": -0.99, "HSE06-D3": -1.12, "ωB97M-V": -1.03}, "agreement": "The 5 functionals agree on the sign. They span 0.13 eV, or 12% of r²SCAN+rVV10's value.", "log10_of_the_desorption_rate_per_s": {"about": "Only an estimate, which takes the binding energy for the barrier. Its prefactor of 1e16 per second is assumed, and could be off by two or three powers of ten. Each 0.1 eV of error in the energy is about another, and r²SCAN+rVV10 mostly binds too strongly, so the true rate is probably higher, and may lie outside the range. A reaction may come first.", "150 °C": {"r²SCAN+rVV10": 3, "range_over_the_functionals": [3, 4]}, "300 °C": {"r²SCAN+rVV10": 7, "range_over_the_functionals": [6, 7]}}, "in_r²SCAN+rVV10": {"geometry": {"about": "A bond here is a distance within 0.4 Å of the sum of two covalent radii, or 0.3 Å with H.", "binding": "No atom of it is within bonding distance of the surface. It donates 1 hydrogen bond and accepts 1 hydrogen bond.", "hydrogen_bonds_ang": [{"surface O–H···N": 1.59}, {"adsorbate N–H···O": 1.95}], "height_of_its_lowest_C_over_the_outermost_O_ang": 1.26, "its_most_changed_bonds_free_and_adsorbed_ang": {"C–N": [[1.361, 1.346], [1.311, 1.321], [1.372, 1.376], [1.374, 1.372]], "N–H": [[1.005, 1.016]]}, "largest_move_in_the_slab_but_for_H_ang": {"O": 0.32}, "shortest_distance_to_its_periodic_images_ang": 8.73}, "parts_of_the_energy_eV": {"straining_the_slab": 0.32, "straining_the_adsorbate": 0.03, "joining_the_two_in_those_shapes": -1.43}, "rVV10's_term_within_the_whole_eV": -0.24, "bader_charges_e": {"net_on_the_adsorbate's_atoms": 0.08, "at_its_closest_bonds_before_and_after": {"surface H (which had bonds to 1 O)": [0.62, 0.64], "adsorbate N (which had bonds to 2 C)": [-1.19, -1.27], "adsorbate H (which had bonds to 1 N)": [0.43, 0.5], "surface O (which had bonds to 1 H and 1 Si)": [-1.45, -1.45]}}, "dipole_of_the_free_adsorbate_debye": 3.76, "shift_of_the_vacuum_level_on_adsorption_eV": -0.16, "other_relaxed_structures": [{"binding": "No atom of it is within bonding distance of the surface. It donates 1 hydrogen bond and accepts 1 hydrogen bond.", "energy_from_the_same_zero_eV": -1.05}], "structure": {"about": "In Å, from the slab's nearest atom, with z along the outward normal.", "cell_ang": [[12.857, 0.0, 0.0], [-2.052, 12.692, 0.0], [0.0, 0.0, 29.0]], "adsorbate": ["C -0.59 -2.24 1.21", "C -1.75 -2.96 1.24", "N -2.75 -2.06 1.00", "C -2.19 -0.85 0.83", "N -0.87 -0.92 0.95", "H 0.42 -2.59 1.35", "H -1.95 -4.01 1.38", "H -3.73 -2.27 0.81", "H -2.75 0.04 0.59"], "nearest_atoms_of_the_slab": ["H 0.00 0.00 0.00", "O -5.29 -2.43 -0.35", "O -1.76 -5.80 -0.46", "O 0.45 0.46 -0.80", "H -6.11 -2.90 -0.16", "O -3.88 -0.82 -1.80", "Si -5.15 -1.81 -1.86", "H -1.50 -6.73 -0.39", "O -2.70 1.50 -2.36", "Si -2.81 -0.06 -2.75", "Si 0.19 -0.29 -2.22", "Si -1.44 -5.05 -1.87", "H -4.20 -5.91 -0.41", "O -1.35 -0.69 -2.53", "O -0.17 -4.06 -1.78", "O -2.76 -4.17 -2.22", "H -2.39 3.57 -0.49", "O 0.99 -1.70 -2.29", "O -3.30 3.58 -0.80"]}}, "orbital_levels_from_the_vacuum_eV": {"about": "A thin slab's edges differ from a thick crystal's, and may be those of either face. An empty level within 1.2 eV of the vacuum is left out.", "r²SCAN+rVV10": {"clean_slab_over_the_whole_zone": {"highest_filled": -8.31, "lowest_empty": -1.59}, "free_adsorbate": {"highest_filled": -5.85}, "with_the_adsorbate_on_the_mesh": {"highest_filled": -6.3, "lowest_empty": -1.43, "shares_of_those_on_the_adsorbate": [0.97, 0.05]}}, "HSE06": {"clean_slab_over_the_whole_zone": {"highest_filled": -9.17, "lowest_empty": -1.4}, "free_adsorbate": {"highest_filled": -6.36}, "with_the_adsorbate_on_the_mesh": {"highest_filled": -6.77, "lowest_empty": -1.24, "shares_of_those_on_the_adsorbate": [0.98, 0.1]}}}, "runs_below": "They are those on the slab with its adsorbate, and any that ran out of memory. The references' had like inputs, and are left out with their warnings. The first steps were stopped after six on purpose, which the DFT code can call a failure.", "run_times": ["relaxations with a learned potential, and not DFT (121 atoms): 55 s on one shared H100.", "search for poses with the learned potential PET-MAD-S 1.6.0 and D3 (121 atoms): 1,223 s on 16 vCPUs (AMD EPYC).", "r²SCAN+rVV10 first steps from several poses in the DFT code, 3 runs (121 atoms): 148 to 451 s each on 8 vCPUs (AMD EPYC, Intel Xeon).", "r²SCAN+rVV10 relaxation, 4 runs (121 atoms): 29 to 325 s each on 8 vCPUs (AMD EPYC, Intel Xeon).", "r²SCAN+rVV10 single point, 2 runs (121 atoms): 96 to 155 s each on 8 vCPUs (AMD EPYC).", "rev-vdW-DF2 and RPBE single points (121 atoms): 33 s on 8 vCPUs (AMD EPYC).", "HSE06 single point (121 atoms): 13 s on one H200.", "ωB97M-V single point (121 atoms): 25 s on one H100."]}